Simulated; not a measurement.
{"formula": "Al2Te2IBr", "space_group": "Cm", "property": "band gap", "method": {"name": "HSE06, without phonons or spin–orbit coupling, but for the values that name the coupling", "program": "dft", "known_error": "In our tests on 150 semiconductors to which it gave 1 to 4 eV, HSE06 missed the measured gap by 0.3 eV on average, and was up to about 1 eV too narrow in ionic ones."}, "notes": ["HSE06's band edges were sought on its k-mesh, at points where the ground state's bands lie at or near their edges, and where its own levels pointed to a narrower gap. So a place that symmetry doesn't fix is usually taken from those bands, and is only rough.", "The change that spin–orbit coupling makes to the gap is from HSE06 made self-consistent with it.", "In our tests on 16 gaps under 4 eV, HSE06 with the coupling was 0.2 eV narrower than measured on average, and it can be 1 eV narrower in an ionic crystal.", "Coordinates of k are in the reciprocal axes of the conventional cell."], "caution": "The crystal's structure or ground state is in some doubt; see the notes after the results.", "values": {"band_gap_eV": 2.62, "gap_type": "indirect", "valence_top_at": "Γ", "conduction_bottom_at": "zone-boundary point k = (0, 0, 0.5)", "least_direct_gap_eV": 2.8, "least_direct_gap_at": "near k = (0.28, 0, −0.39)", "band_gap_with_spin_orbit_eV": 2.34, "least_direct_gap_with_spin_orbit_eV": 2.6}, "structure": {"cell": {"a": 15.705, "b": 4.085, "c": 6.686, "beta": 94.14}, "sites": [["Al", "2a", 0, 0, 0], ["Al", "2a", 0.3394, 0, 0.0816], ["Te", "2a", 0.4985, 0, 0.2542], ["Te", "2a", 0.8406, 0, 0.8272], ["I", "2a", 0.2283, 0, 0.3291], ["Br", "2a", 0.1006, 0, 0.7725]], "relaxed_in": "r²SCAN+rVV10", "starting_structure": "a calculated one from the Open Quantum Materials Database"}, "ground_state": {"method": "r²SCAN+rVV10", "program": "dft", "energy_above_hull_meV_per_atom": 19, "band_gap_eV": 2.2, "band_gap_with_spin_orbit_eV": 1.96, "magnetic_order": "none"}, "notes_on_the_results": {"notes": ["The remaining notes are on the crystal's structure and ground state.", "The crystal's relaxation moved far from the starting structure."]}, "run_times": {"this_property": ["HSE06 single point with band energies, 2 runs (6 atoms): 11 s (25 k-points, bands at 3 k-points) and 14 s (48 k-points, bands at 1 k-point) on 16 vCPUs (AMD EPYC).", "HSE06+SOC single point with band energies (6 atoms, 25 k-points, bands at 3 k-points): 49 s on 16 vCPUs (AMD EPYC).", "Together these used 20 vCPU-minutes."]}}